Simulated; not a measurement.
{"material": "amorphous Ge₅₀Se₅₀", "family": "infrared chalcogenide glasses", "design": {"base": "Se", "second": "Ge", "second_percent": 50, "third": null, "third_percent": 0, "fourth": null, "fourth_percent": 0}, "nominal_atomic_percent": {"Ge": 50.0, "Se": 50.0}, "method": "One cell of this glass, which learned potentials quenched from the melt and DFT then relaxed. One cell's values scatter about the glass's. The melts were cooled under a load, which was chosen to bring six trial glasses near their measured densities. So fast a quench leaves more disorder than a real glass has, and the composition may really crystallise or unmix. VASP then calculated the cells in r²SCAN+rVV10 at one k-point, without spin. A cell counts as relaxed if no force is over 0.15 eV/Å. A learned potential proposes how the ions follow a strain or a field, and directions in which it slides are pinned. That can leave one cell's modulus a fifth too high. The moduli are Voigt's averages, an upper bound. Neighbours are counted within 0.4 Å of the sum of their covalent radii but not across four-membered rings, and their means are over the atoms. The mean bond length averages each kind of bond's median. The formation energy is from the elements' crystals and molecules, whose runs had their own cutoff and k-meshes, with no correction. The electrons' responses are plain r²SCAN's. The spectrum is of independent electrons on a finer mesh, with the empty bands raised by HSE06's shift. Tauc's line is fitted where α is 100,000 to 400,000 per cm. The index is at 1550 nm, from that spectrum alone. The index leaves out the defects' absorption, below the Tauc gap or under 0.25 eV in r²SCAN. A nearly gapless cell's index can be a fifth from the others'.", "check_against_measurements": {"summary": "Against measurements on chalcogenide films and glasses, this method's mean error, and its root-mean-square error in a change, were: density 3% low and 4% (32 cases, and 1 with no value); Young's modulus 14% low and 20% (32 cases); index 7% high and 11% (18 cases); dielectric constant κ 4% high and 24% (8 cases, and 2 with no value); Tauc gap 22% low and 29% (27 cases). Over amorphous materials of all sorts, they were 1% high and 2% for 50 bond lengths, and 1% high and 13% for 53 coordination numbers. Between like materials the Tauc gap did no better than predicting no change. There were too few cases to judge dielectric constant κ. No formation energy or thermal conductivity was compared.", "properties": {"density": {"bar": "met", "least_change_taken_as_resolved": "10%"}, "Young's modulus": {"bar": "missed, with an error in a change of 20%, against a bar of 13% and 44% for predicting no change", "least_change_taken_as_resolved": "22%"}, "refractive index": {"bar": "missed, with an error in a change of 11%, against a bar of 3.5% and 22% for predicting no change", "least_change_taken_as_resolved": "13%"}, "mean bond length": {"bar": "missed, with an error in a change of 2.7% among films, against a bar of 2% and 22% for predicting no change", "least_change_taken_as_resolved": "4%"}, "mean coordination number": {"bar": "missed, with an error in a change of 13% (15% among films), against a bar of 10% and 69% for predicting no change", "least_change_taken_as_resolved": "17%"}}, "failed": {"Tauc gap, between like materials": "an error in a change of 29%, against a bar of 9% and 24% for predicting no change"}}, "atoms_in_the_cell": {"Ge": 50, "Se": 50}, "density_g_per_cm3": 4.858, "youngs_modulus_gpa": 29.317, "mean_coordination": 3.02, "mean_bond_length_angstrom": 2.522, "formation_energy_ev_per_atom": -0.118, "static_dielectric_constant": 22.97, "refractive_index": 3.56, "tauc_gap_ev": 0.952, "bulk_modulus_gpa": 23.164, "shear_modulus_gpa": 11.372, "electronic_dielectric_constant": 11.205, "hse06_gap_between_levels_at_gamma_ev": 1.023, "failures": [], "structure_from_the_learned_potential": {"cubic_cell_side_angstrom": 13.801, "positions_angstrom": {"Ge": [[6.113, 4.656, 1.289], [8.463, 9.44, 9.772], [1.504, 4.99, 5.76], [2.901, 5.268, 7.82], [10.123, 3.4, 8.381], [9.584, 1.69, 3.656], [8.111, 9.577, 6.473], [10.513, 5.377, 5.024], [7.025, 4.866, 3.532], [2.473, 9.645, 13.657], [4.636, 12.479, 0.445], [2.975, 6.512, 11.209], [2.761, 11.37, 1.647], [5.847, 7.292, 8.001], [10.463, 9.452, 2.314], [11.87, 12.739, 2.066], [4.723, 2.706, 0.968], [4.775, 3.441, 10.486], [9.365, 13.097, 8.995], [12.092, 1.374, 6.839], [3.374, 4.102, 4.378], [5.286, 5.547, 5.113], [1.579, 0.632, 13.141], [10.501, 6.811, 9.107], [6.754, 12.402, 11.519], [0.313, 7.353, 10.83], [11.914, 11.196, 5.78], [4.308, 11.978, 4.779], [1.101, 8.639, 7.431], [12.15, 7.908, 13.476], [0.74, 10.457, 12.088], [2.542, 5.385, 13.689], [8.056, 11.651, 1.858], [3.801, 1.821, 5.36], [6.61, 12.94, 5.146], [7.271, 2.279, 11.162], [13.352, 8.797, 1.74], [12.748, 13.122, 10.936], [11.581, 1.103, 0.68], [6.571, 7.032, 12.749], [7.658, 0.064, 2.994], [13.252, 7.3, 3.762], [12.911, 4.316, 5.34], [1.129, 13.314, 5.722], [5.986, 0.594, 1.197], [9.95, 5.599, 1.149], [12.704, 2.671, 11.713], [3.938, 11.045, 10.422], [3.9, 13.68, 8.246], [0.182, 11.241, 2.314]], "Se": [[8.584, 7.332, 10.739], [13.023, 1.951, 4.747], [11.432, 7.688, 5.233], [13.175, 5.07, 2.963], [7.218, 0.415, 9.533], [8.448, 12.09, 6.598], [0.314, 10.752, 4.69], [7.593, 0.478, 13.106], [13.499, 2.457, 0.377], [4.648, 6.465, 0.842], [8.184, 9.71, 3.215], [8.738, 6.44, 3.233], [1.558, 7.333, 5.109], [9.749, 2.48, 1.302], [3.879, 10.123, 3.365], [10.776, 12.662, 4.159], [10.993, 0.747, 12.124], [12.685, 5.895, 12.301], [10.17, 9.192, 8.104], [2.235, 4.306, 9.889], [5.135, 4.404, 7.291], [13.512, 6.905, 8.5], [9.248, 5.384, 7.284], [7.48, 2.815, 4.481], [0.754, 1.111, 10.824], [12.947, 13.057, 7.472], [2.265, 1.554, 7.197], [2.715, 3.37, 2.177], [1.729, 7.785, 1.134], [12.46, 9.341, 11.502], [6.454, 9.809, 8.499], [9.687, 1.499, 6.986], [6.425, 10.847, 0.187], [3.038, 11.757, 6.822], [5.323, 7.842, 5.578], [1.444, 10.929, 9.906], [3.381, 0.133, 3.653], [3.282, 7.575, 8.627], [3.57, 2.968, 12.685], [5.422, 5.833, 10.843], [10.276, 11.485, 0.669], [3.738, 12.975, 12.087], [7.872, 4.895, 13.488], [13.653, 12.386, 13.198], [12.524, 3.138, 8.419], [9.819, 8.065, 0.239], [5.701, 0.901, 6.623], [4.115, 9.05, 12.037], [9.094, 11.32, 11.073], [9.352, 3.603, 10.587]]}}, "structure_relaxed_by_dft": {"cubic_cell_side_angstrom": 13.735, "positions_angstrom": {"Ge": [[6.094, 4.601, 1.17], [8.683, 9.26, 9.925], [1.476, 4.988, 5.691], [2.969, 5.268, 7.691], [9.853, 3.283, 8.175], [9.416, 1.602, 3.606], [8.642, 9.424, 6.73], [10.351, 5.305, 4.879], [7.041, 4.835, 3.427], [2.387, 9.604, 13.562], [4.58, 12.324, 0.463], [3.048, 6.475, 11.04], [2.626, 11.293, 1.613], [5.945, 7.262, 7.962], [10.412, 9.525, 2.244], [11.949, 13.019, 2.378], [4.702, 2.639, 0.837], [4.721, 3.266, 10.39], [9.62, 12.918, 9.392], [11.982, 1.315, 6.745], [3.359, 4.161, 4.26], [5.282, 5.625, 4.957], [1.35, 0.65, 13.144], [10.673, 6.428, 9.175], [6.721, 12.112, 11.564], [0.262, 7.221, 10.856], [11.895, 11.129, 6.12], [4.272, 12.11, 4.597], [0.979, 8.552, 7.423], [11.903, 7.962, 13.46], [0.678, 10.602, 12.063], [2.535, 5.368, 13.679], [7.964, 11.654, 2.027], [3.755, 1.867, 5.197], [6.583, 12.632, 5.333], [7.009, 1.9, 11.027], [13.146, 8.84, 1.774], [12.495, 13.215, 10.745], [11.305, 1.175, 0.382], [6.655, 7.02, 12.522], [7.388, 0.04, 3.181], [13.143, 7.297, 3.737], [12.765, 4.333, 5.326], [1.061, 13.165, 5.57], [5.911, 0.494, 1.232], [9.967, 5.226, 0.991], [12.868, 2.866, 11.474], [3.913, 11.011, 10.31], [3.809, 0.059, 8.111], [0.093, 11.21, 2.46]], "Se": [[8.69, 7.115, 10.809], [12.874, 1.985, 4.652], [11.308, 7.623, 5.182], [13.146, 5.073, 2.931], [7.149, 0.034, 9.471], [9.327, 11.76, 7.166], [0.418, 10.623, 4.745], [7.581, 0.315, 13.067], [13.437, 2.491, 0.259], [4.653, 6.458, 0.817], [8.259, 9.748, 3.413], [8.766, 6.38, 2.955], [1.526, 7.358, 5.077], [9.481, 2.715, 1.316], [3.86, 10.144, 3.303], [10.828, 12.574, 4.47], [10.871, 1.249, 11.55], [12.419, 5.907, 12.339], [10.553, 8.855, 8.469], [2.262, 4.265, 9.723], [5.23, 4.482, 7.139], [13.395, 6.696, 8.477], [9.205, 5.423, 7.173], [7.659, 3.014, 4.723], [0.788, 1.065, 10.686], [13.03, 13.06, 7.546], [2.19, 1.687, 7.014], [2.69, 3.462, 2.03], [1.552, 7.709, 0.989], [12.482, 9.272, 11.446], [6.758, 9.761, 8.548], [9.572, 1.281, 6.908], [6.409, 10.69, 0.359], [2.979, 11.83, 6.705], [5.408, 7.903, 5.574], [1.415, 11.052, 9.883], [3.142, 0.262, 3.49], [3.278, 7.572, 8.592], [3.464, 2.896, 12.549], [5.455, 5.665, 10.71], [10.21, 11.707, 0.947], [3.928, 12.952, 11.97], [7.813, 4.876, 13.257], [13.264, 12.435, 13.115], [12.271, 3.103, 8.348], [9.62, 8.278, 0.227], [5.628, 0.925, 6.453], [4.048, 9.049, 11.95], [9.239, 11.112, 11.281], [8.632, 3.608, 10.143]]}}, "run_times": ["melt and quench on a learned NEP in LAMMPS, and an anneal on PET-MAD-S 1.6, 6 runs (100 atoms): 1,397 to 1,467 s each on 4 vCPUs (AMD EPYC).", "r²SCAN+rVV10 relaxation in VASP, 6 runs (100 atoms): 383 to 1,181 s each on 16 vCPUs (AMD EPYC, Intel Xeon).", "r²SCAN response to a field in VASP, 4 runs (100 atoms): 1,326 to 2,323 s each on 16 vCPUs (AMD EPYC, Intel Xeon).", "r²SCAN+rVV10 force constants in VASP, 4 runs (100 atoms): 348 to 622 s each on 16 vCPUs (AMD EPYC, Intel Xeon).", "r²SCAN+rVV10 elastic constants in VASP, 6 runs (100 atoms): 581 to 1,309 s each on 16 vCPUs (Intel Xeon).", "HSE06 levels in VASP, 4 runs (100 atoms): 147 to 205 s each on 16 vCPUs (AMD EPYC, Intel Xeon).", "r²SCAN optical spectrum in VASP, 4 runs (100 atoms): 354 to 462 s each on 16 vCPUs (AMD EPYC, Intel Xeon)."]}